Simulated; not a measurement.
{"formula": "NiO", "space_group": "Fm-3m", "property": "the optical frequencies, with the atoms that move in each", "method": {"name": "lattice dynamics at Γ, starting from the crystal as relaxed in revTPSS", "program": "VASP 6.6.1", "run_in": "revTPSS", "as_run": ["VASP calculated the vibrations at Γ from displacements in revTPSS, for the relaxed crystal, in its magnetic order and averaged over that order's domains."], "in_general": "The harmonic frequencies at the zone centre of the primitive cell are calculated in the ground state's own method and magnetic order, for a metal or an insulator. They leave out the longitudinal shift, anharmonicity and the rest of the zone, so they can't show that a crystal is stable. Against 15 or more crystals' measurements, r²SCAN's and HSE06's highest frequency was typically 2 or 3% off, more if soft. Our DFT code gives the force constants, or VASP the forces on displaced atoms, from which our own scripts take them. The scripts impose the crystal's symmetry and the acoustic sum rule, and find the modes."}, "structure": {"cell": {"a": 4.156}, "sites": [["Ni", "4a", 0, 0, 0], ["O", "4b", 0.5, 0.5, 0.5]], "relaxed_in": "revTPSS", "starting_structure": "a measured one from the Crystallography Open Database"}, "values": {"lowest_optical_vibration_at_Γ_in_cm⁻¹": 389, "highest_vibration_at_Γ_without_the_longitudinal_shift_in_cm⁻¹": 389}, "notes_on_the_results": {"notes": ["VASP calculated the vibrations at Γ from displacements in revTPSS, for the relaxed crystal, in its magnetic order and averaged over that order's domains.", "Optical vibrations at Γ in cm⁻¹: 389 (×3). Its kinetic energy is 79% O and 21% Ni. In a polar crystal these are the transverse frequencies.", "Each element's frequency in cm⁻¹, if one of its atoms moved in every primitive cell, all in step, with the other atoms held, as a root mean square over sites and directions: Ni 180 and O 344. That leaves out the forces between an atom and its own copies, the nearest 2.9 Å away, so an atom that moved alone could be far faster. The root mean square of all the frequencies at Γ, with the three acoustic ones as zero, is 275 cm⁻¹."]}, "run_times": {"this_calculation": ["VASP, revTPSS forces in one displaced cell for Γ phonons, 2 runs (4 atoms, 500 k-points, spin-polarised): 2.3 min each on 16 vCPUs (AMD EPYC)."]}}